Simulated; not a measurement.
{"formula": "Na2NpO3", "space_group": "C2/m", "property": "magnetic ground state among collinear orders", "method": {"name": "r²SCAN", "program": "dft", "known_error": "On compounds of Ce, Yb and the actinides in our tests, it told rightly whether a magnet has a net moment or is an antiferromagnet in 29 of 41, and gave moments to 30 of 43 that have no magnetic order."}, "notes": ["The moments are spins alone, and a site's is that within a sphere whose radius is about 0.4 of its atom's shortest bond.", "The values with spin–orbit coupling rest on a further run, with no atom moved and the spins started along c. All the others leave it out. A small change in an actinide's spin doesn't show that the coupling matters little.", "A partly filled 5f shell has several states in r²SCAN, and a calculation can end in one that is up to 0.1 eV per atom above the lowest, with another gap and another ranking of the magnetic orders.", "The moments on neptunium are the spins alone, without the orbital moment, which opposes the spin and is usually as large or larger. The real moments on neptunium, and their order, may be quite different, or they may vanish.", "The fillings of the 5f orbitals in these states weren't compared, so some of the difference between them may not be a coupling of the spins.", "r²SCAN puts the filled 5f levels of neptunium too high and the empty ones too low, so the real gap may be much wider than r²SCAN's, as it was by 1.5 to 2 eV in our tests of three dioxides.", "With spin–orbit coupling a gap in r²SCAN is usually too narrow, so it needn't be nearer the real one than the gap without."], "caution": "Some of these results are doubtful; see the notes after them.", "values": {"magnetic_order": "antiferromagnetic", "kind_of_order_is_decided_in_this_method": true, "net_moment_μB_per_formula_unit": 0.0, "site_moments_μB": {"Np": [2.6, -2.6]}, "with_spin_orbit": {"sizes_of_spin_moments_μB": {"Np": 2.46}}, "without_it_on_the_same_k_points": {"sizes_of_spin_moments_μB": {"Np": 2.6}}, "list_of_orders": [{"order": "the ground state's order (spins opposed in 1/3 of the Np–Np pairs at 3.44 Å, 1/4 at 5.84 Å and half at 5.86 Å)", "energy_meV_per_magnetic_atom": -120}, {"order": "parallel spins", "energy_meV_per_magnetic_atom": 0}, {"order": "spins opposed in none of the Np–Np pairs at 3.44 Å, all at 5.84 Å and all at 5.86 Å", "energy_meV_per_magnetic_atom": 0.3}, {"order": "spins opposed in 1/3 of the Np–Np pairs at 3.44 Å, none at 5.84 Å and none at 5.86 Å", "energy_meV_per_magnetic_atom": 15.2}, {"order": "spins opposed in all of the Np–Np pairs at 3.44 Å, all at 5.84 Å and none at 5.86 Å", "energy_meV_per_magnetic_atom": 45}]}, "structure": {"cell": {"a": 5.994, "b": 10.34, "c": 5.858, "beta": 110.32}, "sites": [["Na", "2a", 0, 0, 0], ["Na", "2d", 0, 0.5, 0.5], ["Na", "4g", 0, 0.3429, 0], ["Np", "4h", 0, 0.1672, 0.5], ["O", "4i", 0.2122, 0, 0.7234], ["O", "8j", 0.2438, 0.1819, 0.2819]], "relaxed_in": "r²SCAN", "starting_structure": "a calculated one from the Alexandria database"}, "ground_state": {"method": "r²SCAN", "program": "dft", "energy_above_hull_meV_per_atom": 0}, "notes_on_the_results": {"notes": ["By their coarse meshes of k-points, the list's energies can be several meV off.", "Spins are opposed in 1/3 of the Np–Np pairs at 3.45 Å.", "This is the lowest state found from 14 collinear starts. The list's distances and energies, per Np, are from rougher runs with fewer k-points, on the structure relaxed from parallel spins. With the two compared states relaxed and with the full k-points, this state lies 122 meV per Np below parallel spins. The list leaves out further states, from +15.2 up.", "The ground state's band edges weren't searched for again with spin–orbit coupling, so its gap with that may be too wide."]}}